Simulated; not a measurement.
{"title": "Diffusion of Si through Zr, by vacancies", "series": ["Guests in Zr, on the host's site", "Si in elemental metals, on the host's site"], "method": "Plane-wave PAW DFT in our DFT code, in a neutral periodic cell of the ideal crystal, of fixed size, at 0 K, with no zero-point energy or spin–orbit coupling. The learned potential PET-MAD-S 1.6 proposed starting structures, and gives none of the values. r²SCAN relaxed them with quicker settings: a 2×2×2 k-mesh, a smearing of 0.2 eV, coarser grids, larger cores for a host's late metals, and plane waves that fade out around 390 eV. r²SCAN's energies are single points at those structures, on a 5×5×4 mesh (interpolated from a coarser one) with that cutoff at 390 eV and a search for lower electronic and magnetic states, and are extrapolated from a smearing of 0.1 eV to none. PBEsol, RPBE and optB86b-vdW gave single points on the coarse mesh, with spin only where r²SCAN has moments and with those structures stretched to each one's own lattice, and take r²SCAN's correction for the mesh.", "search": "The potential found 7 forms and tried 42 paths between them. r²SCAN then made 8 relaxations, screened the saddles that could matter by single points, and made 4 climbing-image elastic bands, from bent starts. No saddle's vibrations were calculated. The search allows one vacancy, within 5.8 Å of the guest, and at most one host atom on a wrong site, so it leaves out clusters of vacancies. This is diffusion through the perfect lattice, while in a real film grain boundaries are often much faster.", "definitions": "The migration barrier is the highest saddle of the lowest path found on which the guest can travel without end, over the defect's lowest form. The pair has to travel as a whole, so the vacancy must also get round the guest, or leave it and come back. A binding energy is positive where the two attract. The activation energies are the highest saddle over the lone guest on its site, with and without the cost of making the vacancy, and hold at low temperature while few guests are paired. But where a vacancy costs less than the binding energy, most guests on these sites are paired in equilibrium, so the one with equilibrium vacancies counts from the pair, and equals the migration barrier. Clusters aren't allowed for. A guest that prefers another sort of site has to pay that difference too. A removed host atom joins the host. A relaxation volume is by how much the defect would swell the crystal at a fixed shape (which the bulk modulus also assumes), and directions are on the conventional cell's three axes.", "known_errors": "Against measurements, the main method's activation energies were 7% off on average (0.23 eV, and at worst 32% too low, for Pt in Pt) for self-diffusion in 9 metals, and 6% off on average (0.22 eV, and at worst 17% too high, for Al in Zr) for 14 solutes in Ni, W, Ti and Zr. Differences between guests in one host were off by 0.28 eV, which is 74% of their mean size, and 10 of the 11 over 0.3 eV had the right sign. That misses our mark for the differences. The barrier wasn't checked apart from the other terms. In tests, a final mesh 1.6 times as dense moved 9 barriers by 0.01 eV on average (0.4% of their size, and 0.03 eV at most), and 21 vacancies' formation energies by 0.03 eV on average (1.4% of their size, and 0.13 eV at most). Cells of twice the size moved 14 barriers by 0.09 eV on average (3.0% of their size, and 0.39 eV at most), and 12 vacancies' formation energies by 0.07 eV on average (2.3% of their size, and 0.29 eV at most). VASP in our DFT code's place moved 7 barriers by 0.01 eV on average (0.3% of their size, and 0.02 eV at most), and 4 vacancies' formation energies by 0.01 eV on average (0.3% of their size, and 0.02 eV at most). The search can miss a lower path or form. Of 53 routes that a test searched again, twice as hard and with other potentials, 4 ended with a saddle or a resting form over 0.1 eV lower, and 2 with one that much higher, by up to 23% of the barrier. Binding energies are less sure in proportion. The denser mesh moved 7 of them by 0.03 eV on average (9% of their size, and 0.06 eV at most), and the larger cells moved 10 by 0.04 eV (10%, and 0.14 eV at most).", "host": {"name": "Zr", "structure": "hexagonal close-packed", "space_group": "P6_3/mmc (194)", "r²SCAN lattice constants, Å": [3.245, 3.245, 5.155], "r²SCAN bulk modulus, GPa": 95, "supercell": "96 sites, at least 12.98 Å from their images"}, "values": {"migration barrier, eV": {"r²SCAN": 1.26, "PBEsol": 1.33, "RPBE": 1.15, "optB86b-vdW": 1.24}, "vacancy's formation energy, eV": {"r²SCAN": 2.29, "PBEsol": 2.18, "RPBE": 2.05, "optB86b-vdW": 2.17}, "activation energy with equilibrium vacancies, eV": {"r²SCAN": 3.38, "PBEsol": 3.36, "RPBE": 3.06, "optB86b-vdW": 3.25}, "binding energy of the lowest pair, eV": {"r²SCAN": 0.17, "PBEsol": 0.15, "RPBE": 0.14, "optB86b-vdW": 0.16}, "activation energy at a fixed concentration of vacancies, eV": {"r²SCAN": 1.09, "PBEsol": 1.18, "RPBE": 1.01, "optB86b-vdW": 1.08}, "r²SCAN binding energy of a pair 5.62 Å apart, partly with the quicker settings, eV": -0.09, "the path's highest hop that moves the guest": {"in which": "the guest moves 3.48 Å", "its top over the lowest pair, eV": {"r²SCAN": 1.26, "PBEsol": 1.33, "RPBE": 1.15, "optB86b-vdW": 1.24}}, "directions": "That barrier is for travel within the (0 0 1) plane or any equivalent. A vacancy that goes further than 5.8 Å from the guest wasn't tried, and might open more directions at that barrier.", "migration barrier in all three dimensions (an upper bound), eV": {"r²SCAN": 1.37, "PBEsol": 1.42, "RPBE": 1.21, "optB86b-vdW": 1.33}, "agreement": "r²SCAN, PBEsol, RPBE and optB86b-vdW put the migration barrier from 1.15 to 1.33 eV, a spread of 14% of r²SCAN's value."}, "rates": {"about": "Each is log₁₀ of a rate in s⁻¹, as ν exp(−E/kT) with that functional's energy. ν is 4.1 THz, the frequency in a sine-shaped well of the limiting hop's r²SCAN height, length and mass. That leaves out the entropy and the number of equivalent hops, which can add two or more decades, and an error of 0.1 eV is 0.75 decades at 400 °C.", "one pair's passages over the highest saddle": {"100 °C": {"r²SCAN": -4.4, "PBEsol": -5.4, "RPBE": -3.0, "optB86b-vdW": -4.1}, "400 °C": {"r²SCAN": 3.2, "PBEsol": 2.6, "RPBE": 4.0, "optB86b-vdW": 3.3}, "800 °C": {"r²SCAN": 6.7, "PBEsol": 6.4, "RPBE": 7.2, "optB86b-vdW": 6.8}}, "one guest atom's, with equilibrium vacancies": {"100 °C": {"r²SCAN": -33.0, "PBEsol": -32.8, "RPBE": -28.7, "optB86b-vdW": -31.3}, "400 °C": {"r²SCAN": -12.7, "PBEsol": -12.5, "RPBE": -10.3, "optB86b-vdW": -11.7}, "800 °C": {"r²SCAN": -3.3, "PBEsol": -3.2, "RPBE": -1.8, "optB86b-vdW": -2.6}}}, "the lowest form, in r²SCAN": {"form": "The guest is on a site of Zr, 0.07 Å from its centre. Empty site: Zr (3.3 Å from the guest).", "guest's nearest atoms' distances, Å": {"Zr": [2.99, 2.99, 2.99, 3.01, 3.01, 3.06, 3.06, 3.12, 3.12, 3.21, 3.21]}, "guest's moment, μB": 0.0, "relaxation volume, Å³": -25.7, "atoms around the guest (x y z from it, Å)": "Zr 1.60 -0.92 -2.35; Zr 0.22 1.63 2.50; Zr -1.30 -1.01 2.50; Zr -1.52 -0.90 -2.44; Zr 0.03 1.77 -2.44; Zr 1.48 -2.67 0.22; Zr 3.05 0.05 0.21; Zr -1.57 2.69 0.09; Zr -3.12 0.00 0.09; Zr 1.64 2.76 0.03; Zr -1.57 -2.80 0.03"}, "the highest saddle, in r²SCAN": {"on a hop in which": "the guest moves 3.48 Å", "guest's nearest atoms' distances, Å": {"Zr": [2.75, 2.89, 2.9, 2.9, 3.27, 3.28, 3.29, 3.3]}, "guest's moment, μB": 0.0, "relaxation volume, Å³": -18.2, "atoms around the guest (x y z from it, Å)": "Zr 0.01 2.75 -0.01; Zr 0.01 -2.89 -0.01; Zr 0.01 -1.31 2.59; Zr 0.01 -1.30 -2.59; Zr -1.61 1.53 2.40; Zr 1.63 1.52 2.41; Zr -1.61 1.53 -2.43; Zr 1.63 1.53 -2.43"}, "path": {"about": "Energies here are r²SCAN's with the quicker settings, over form A, which is the lowest with the final ones. These hops can be repeated without end, and each round advances the guest by 2.81 Å along [1 2 0] on average.", "forms": {"A": {"energy, eV": 0.0, "form": "The guest is on a site of Zr, 0.07 Å from its centre. Empty site: Zr (3.3 Å from the guest)."}, "B": {"energy, eV": 0.08, "form": "The guest is on a site of Zr, 0.12 Å from its centre. Empty site: Zr (3.4 Å from the guest)."}}, "hops": [{"from": "A", "to": "B", "in which": "an atom of Zr moves 2.76 Å", "top, eV": 0.5}, {"from": "B", "to": "B", "in which": "the guest moves 3.48 Å", "top, eV": 1.26}, {"from": "B", "to": "B", "in which": "an atom of Zr moves 2.67 Å", "top, eV": 0.33}, {"from": "B", "to": "A", "in which": "an atom of Zr moves 2.76 Å", "top, eV": 0.5}]}, "run_times": ["r²SCAN relaxation of the perfect supercell, in our DFT code (96 atoms): 91 s on 16 vCPUs (AMD EPYC).", "r²SCAN single points at the full cutoff, on the fine mesh with a search for lower electronic states, and on the coarse mesh, in our DFT code, 7 runs (95 to 96 atoms): 557 to 925 s each on 16 vCPUs (AMD EPYC).", "single points in PBEsol, RPBE, optB86b-vdW, in our DFT code, 4 runs (95 to 96 atoms): 147 to 1,677 s each on 8 vCPUs (AMD EPYC, Intel Xeon).", "relaxations of a reference crystal or molecule in each functional, in our DFT code, 4 runs (2 to 8 atoms): 5 to 13 s each on 8 vCPUs (AMD EPYC).", "a search for forms and paths with the learned potential PET-MAD-S 1.6, which only proposes structures (95 atoms): 273 s on 8 vCPUs (Intel Xeon).", "a stretch of the search for the lowest path, which is many r²SCAN relaxations and elastic bands, in our DFT code (95 atoms): 2,568 s on 16 vCPUs (AMD EPYC).", "a search for single sites' forms with the learned potential PET-MAD-S 1.6, which only proposes structures, 2 runs (95 to 96 atoms): 43 to 129 s each on 4 vCPUs (AMD EPYC).", "r²SCAN relaxations of one site, in our DFT code, 2 runs (95 to 96 atoms): 86 to 137 s each on 8 vCPUs (AMD EPYC)."]}